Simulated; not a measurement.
{"formula": "Cu2HgO4", "space_group": "I4_1/amd", "property": "infrared spectrum", "method": {"name": "r²SCAN, from the harmonic vibrations at Γ and the Born charges", "program": "dft", "known_error": "In our tests of r²SCAN on 200 measured infrared and Raman lines of 41 crystals, half of the frequencies were within 1.6% and nine in ten within 7%, soft ones worst, but no intensity was compared with a measurement."}, "notes": ["By symmetry, the optical modes are 2A1g + 3B1g + B2g + 4Eg, seen in Raman spectra alone; 4A2u + 6Eu, seen in infrared spectra alone; and 2A1u + A2g + 2B1u + 4B2u, seen in neither.", "Only a few kinds of bond are examined in naming a mode's motion, so it may also stretch others.", "The lines are at their harmonic, transverse frequencies. Stability away from Γ wasn't calculated. Intensities are areas, averaged over directions and for a mole of the formula as it's written. A relative one has the largest as 100, and is null where symmetry forbids the line. Brackets give the direction of the field that is absorbed. Only the main shares of the kinetic energy are given.", "The values leave out spin–orbit coupling.", "The remaining notes are on the crystal's structure and ground state.", "r²SCAN binds monovalent Cu in oxides too weakly against divalent Cu and the metal, by about 0.1 eV for each Cu atom in our test against measurement. So it makes Cu₂O unstable against CuO and Cu, though the real one is stable.", "In our tests on oxides and fluorides of Cu or Ag that is beyond divalent, the gap in r²SCAN was typically 45 to 65% narrower than HSE06's, which may itself be too wide."], "caution": "Some of these results are doubtful; see the notes after them.", "structure": {"origin_choice": 2, "cell": {"a": 5.452, "c": 11.724}, "sites": [["Cu", "8c", 0, 0, 0], ["Hg", "4b", 0, 0.25, 0.375], ["O", "16h", 0, 0.0283, 0.7651]], "relaxed_in": "r²SCAN", "starting_structure": "a guess, made by putting other elements into another crystal's structure, and relaxing or resizing it with learned potentials"}, "values": {"infrared_active_lines": 10, "strongest_line_cm-1": 594, "its_intensity_km_per_mol": 2305, "total_intensity_km_per_mol": 3173, "highest_polar_longitudinal_frequency_cm-1": 671, "lines": [{"frequency_cm-1": 16, "symmetry": "Eu (⊥ c)", "relative_intensity": 3, "raman_active": false, "kinetic_energy": "Cu 44%, Hg 33%, O 23%"}, {"frequency_cm-1": 47, "symmetry": "Eg", "relative_intensity": null, "raman_active": true, "kinetic_energy": "Hg 98%"}, {"frequency_cm-1": 85, "symmetry": "B1g", "relative_intensity": null, "raman_active": true, "kinetic_energy": "Hg 86%"}, {"frequency_cm-1": 115, "symmetry": "Eu (⊥ c)", "relative_intensity": 5, "raman_active": false, "kinetic_energy": "Cu 55%, O 31%"}, {"frequency_cm-1": 129, "symmetry": "B2u", "relative_intensity": null, "raman_active": false, "kinetic_energy": "Cu 87%"}, {"frequency_cm-1": 142, "symmetry": "A2u (∥ c)", "relative_intensity": 0, "raman_active": false, "kinetic_energy": "Cu 51%, Hg 45%"}, {"frequency_cm-1": 169, "symmetry": "Eu (⊥ c)", "relative_intensity": 0, "raman_active": false, "kinetic_energy": "Cu 98%"}, {"frequency_cm-1": 250, "symmetry": "B1u", "relative_intensity": null, "raman_active": false, "kinetic_energy": "Cu 75%, O 25%"}, {"frequency_cm-1": 255, "symmetry": "Eg", "relative_intensity": null, "raman_active": true, "kinetic_energy": "O 98%"}, {"frequency_cm-1": 264, "symmetry": "A1u", "relative_intensity": null, "raman_active": false, "kinetic_energy": "Cu 78%, O 22%"}, {"frequency_cm-1": 290, "symmetry": "B1g", "relative_intensity": null, "raman_active": true, "kinetic_energy": "O 86%"}, {"frequency_cm-1": 305, "symmetry": "A1g", "relative_intensity": null, "raman_active": true, "kinetic_energy": "O 100%"}, {"frequency_cm-1": 329, "symmetry": "A2u (∥ c)", "relative_intensity": 7, "raman_active": false, "kinetic_energy": "O 52%, Cu 47%"}, {"frequency_cm-1": 352, "symmetry": "B2u", "relative_intensity": null, "raman_active": false, "kinetic_energy": "Cu 65%, O 35%"}, {"frequency_cm-1": 352, "symmetry": "Eu (⊥ c)", "relative_intensity": 3, "raman_active": false, "kinetic_energy": "O 95%"}, {"frequency_cm-1": 403, "symmetry": "A2u (∥ c)", "relative_intensity": 6, "raman_active": false, "kinetic_energy": "Cu 49%, O 47%"}, {"frequency_cm-1": 448, "symmetry": "B2u", "relative_intensity": null, "raman_active": false, "kinetic_energy": "O 73%, Cu 27%"}, {"frequency_cm-1": 451, "symmetry": "Eg", "relative_intensity": null, "raman_active": true, "kinetic_energy": "O 100%", "motion": "stretches Cu–O"}, {"frequency_cm-1": 475, "symmetry": "B2g", "relative_intensity": null, "raman_active": true, "kinetic_energy": "O 100%", "motion": "stretches Cu–O"}, {"frequency_cm-1": 476, "symmetry": "A2g", "relative_intensity": null, "raman_active": false, "kinetic_energy": "O 100%", "motion": "stretches Cu–O"}, {"frequency_cm-1": 573, "symmetry": "Eg", "relative_intensity": null, "raman_active": true, "kinetic_energy": "O 100%", "motion": "stretches Cu–O"}, {"frequency_cm-1": 584, "symmetry": "B1u", "relative_intensity": null, "raman_active": false, "kinetic_energy": "O 75%, Cu 25%", "motion": "stretches Cu–O"}, {"frequency_cm-1": 594, "symmetry": "A1u", "relative_intensity": null, "raman_active": false, "kinetic_energy": "O 78%, Cu 22%", "motion": "stretches Cu–O"}, {"frequency_cm-1": 594, "symmetry": "Eu (⊥ c)", "relative_intensity": 100, "raman_active": false, "kinetic_energy": "O 67%, Cu 33%", "motion": "stretches Cu–O"}, {"frequency_cm-1": 623, "symmetry": "A1g", "relative_intensity": null, "raman_active": true, "kinetic_energy": "O 100%", "motion": "stretches Cu–O"}, {"frequency_cm-1": 624, "symmetry": "B1g", "relative_intensity": null, "raman_active": true, "kinetic_energy": "O 99%", "motion": "stretches Cu–O"}, {"frequency_cm-1": 639, "symmetry": "A2u (∥ c)", "relative_intensity": 2, "raman_active": false, "kinetic_energy": "O 79%, Cu 21%", "motion": "stretches Cu–O"}, {"frequency_cm-1": 648, "symmetry": "Eu (⊥ c)", "relative_intensity": 12, "raman_active": false, "kinetic_energy": "O 67%, Cu 33%", "motion": "stretches Cu–O"}, {"frequency_cm-1": 649, "symmetry": "B2u", "relative_intensity": null, "raman_active": false, "kinetic_energy": "O 79%, Cu 21%", "motion": "stretches Cu–O"}]}, "ground_state": {"method": "r²SCAN", "program": "dft", "energy_above_hull_meV_per_atom": 40, "magnetic_order": "none"}, "notes_on_the_results": {"notes": ["The Born charges, as means over directions and each element's atoms, are 2.03 for Cu, 2.75 for Hg and −1.70 for O. A line's dipole needn't follow from the mean Born charges, since their principal values run from 0.77 to 4.33 for Cu and from −2.49 to −0.93 for O.", "The polar mode at 16 cm⁻¹ is so soft that a small error in the forces would move it far.", "The lowest vibration at Γ, at 16 cm⁻¹, is too near zero to tell whether the crystal would distort.", "The remaining notes are on the crystal's structure and ground state.", "Another structure of this formula, one built by analogy with a form of Cu₂CdO₄, in space group I4_1/a, lies 40 meV per atom below the crystal."]}, "run_times": {"this_property": ["r²SCAN DFPT Γ-point phonons, permittivity and Born charges with their ground state (14 atoms, 147 k-points, further k-points of its own for the field's response): 50 s on 16 vCPUs (AMD EPYC).", "r²SCAN DFPT Γ-point phonons with their ground state (14 atoms, 600 k-points): 1.8 min on 16 vCPUs (AMD EPYC).", "Together these used 42 vCPU-minutes."]}}